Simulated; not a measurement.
{"formula": "Mn(HCO2)2·2H2O", "space_group": "P2_1/c", "property": "a calculation that gave no result", "of": {"calculation": "magnetocrystalline anisotropy", "settings": {"functional": "r2SCAN", "self-consistent": false}}, "method": {"name": "magnetocrystalline anisotropy, for the crystal as relaxed in r²SCAN+U+rVV10 (U = 1.7 eV on Mn)", "program": "dft"}, "notes": ["The remaining notes are on the crystal's structure and ground state.", "In our tests on oxides of divalent Mn or Ni, the gap in r²SCAN with a U was mostly too narrow, by up to 1.8 eV.", "r²SCAN+U+rVV10 can choose the wrong magnetic order, or give one to a crystal that really has none."], "structure": {"cell": {"a": 8.724, "b": 7.045, "c": 9.565, "beta": 98}, "sites": [["Mn", "2a", 0, 0, 0], ["Mn", "2d", 0.5, 0, 0.5], ["H", "4e", 0.0441, 0.1516, 0.2777], ["H", "4e", 0.1658, 0.0424, 0.624], ["H", "4e", 0.2086, 0.1027, 0.2347], ["H", "4e", 0.262, 0.6282, 0.4496], ["H", "4e", 0.2988, 0.088, 0.9815], ["H", "4e", 0.4031, 0.7572, 0.7494], ["C", "4e", 0.1658, 0.5974, 0.0726], ["C", "4e", 0.481, 0.1902, 0.2083], ["O", "4e", 0.0566, 0.7092, 0.0867], ["O", "4e", 0.0999, 0.1253, 0.1971], ["O", "4e", 0.2262, 0.002, 0.9249], ["O", "4e", 0.2759, 0.6361, 0.0041], ["O", "4e", 0.4111, 0.088, 0.2866], ["O", "4e", 0.4261, 0.2624, 0.5845]], "relaxed_in": "r²SCAN+U+rVV10 (U = 1.7 eV on Mn)", "starting_structure": "a measured one from the Crystallography Open Database"}, "ground_state": {"method": "r²SCAN+U+rVV10", "program": "dft", "energy_above_hull_meV_per_atom": 89, "magnetic_order": "antiferromagnetic"}, "notes_on_the_results": {"notes": ["The anisotropy is not settled, since the spins' response to spin–orbit coupling comes out unstable. An unstable response may be the method's fault, or the calculated collinear order may be no minimum."]}, "run_times": {"this_calculation": ["r²SCAN single point with force-theorem magnetic anisotropy, stopped by an error, 3 runs (60 atoms, 18 k-points, spin-polarised): 96 s to 2.9 min each on 16 vCPUs (AMD EPYC), summing to 6.1 min."]}}